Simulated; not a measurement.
{"material": "amorphous Ge₁₀Te₆₀Se₃₀", "nominal_atomic_percent": {"Ge": 10.0, "Se": 30.0, "Te": 60.0}, "how_its_cells_were_made": "A learned potential (a NEP) cooled 6 melts of about 100 atoms (starting temperature 1200 K) at 0.7 K/ps, under 0.3 GPa, and another, PET-MAD, annealed them. VASP, in r²SCAN+rVV10 without spin, then relaxed each glass's atoms and volume at 0 K. The melts were cooled under a load, which was chosen to bring six trial glasses near their measured densities. So fast a quench leaves more disorder than a real glass has, and the composition may really crystallise or unmix.", "cell": "Number 1 of 6. One cell's values scatter about the glass's.", "atoms_in_the_cell": {"Ge": 10, "Se": 30, "Te": 60}, "structure": {"method": "A learned potential's quench, last relaxed in r²SCAN+rVV10 by our DFT code.", "cubic_cell_side_angstrom": 15.033, "positions_angstrom": {"Ge": [[5.57, 6.2, 6.63], [14.95, 7.47, 9.17], [6.33, 9.36, 7.85], [5.08, 13.36, 4.12], [13.45, 13.61, 10.36], [7.54, 12.79, 8.35], [6.97, 0.64, 9.6], [11.22, 6.27, 9.53], [13.26, 10.06, 3.03], [9.52, 9.93, 9.45]], "Se": [[0.01, 14.98, 9.18], [7.49, 13.53, 10.59], [6.19, 1.17, 13.9], [4.48, 7.87, 7.99], [4.14, 11.92, 2.48], [11.24, 14.52, 10.46], [4.67, 0.99, 9.94], [14.1, 13.36, 12.6], [11.74, 1.47, 11.62], [4.85, 6.55, 4.37], [5.62, 11.6, 7.5], [1.33, 6.05, 7.93], [7.29, 12.51, 4.69], [13.33, 11.53, 9.27], [12.9, 11.27, 0.99], [7.31, 9.28, 10.02], [7.92, 6.57, 6.89], [10.3, 10.81, 11.48], [0.92, 8.93, 10.77], [9.52, 11.64, 7.75], [7.75, 8.82, 6.06], [10.52, 3.77, 3.93], [13.43, 6.08, 10.38], [4.3, 10.96, 10.43], [11.19, 4.54, 7.83], [7.41, 8.96, 14.82], [10.7, 8.24, 8.27], [14.21, 8.87, 7.4], [12.9, 7.77, 2.54], [10.28, 5.57, 11.53]], "Te": [[2.32, 3.98, 10.06], [1.97, 9.27, 1.02], [0.61, 13.52, 1.14], [11.55, 10.59, 4.92], [7.63, 6.44, 11.86], [14.83, 12.37, 5.83], [2.32, 11.81, 6.87], [4.68, 3.29, 11.36], [8.76, 3.7, 7.66], [14.13, 2.13, 2.6], [8.29, 12.64, 2.36], [12.03, 13.39, 4.35], [14.06, 6.61, 6.14], [5.05, 0.51, 2.7], [8.83, 0.47, 2.19], [3.9, 6.57, 0.08], [12.9, 3.38, 4.84], [1.2, 1.05, 0.29], [1.3, 2.39, 6.23], [10.76, 10.15, 0.16], [0.75, 3.85, 13.83], [2.24, 6.94, 4.96], [11.6, 7.99, 13.66], [8.51, 2.65, 10.27], [7.89, 5.89, 3.13], [6.3, 11.02, 13.77], [13.46, 1.24, 7.55], [5.36, 14.25, 0.2], [7.32, 4.34, 13.64], [0.88, 0.52, 4.25], [2.38, 12.68, 10.43], [4.01, 9.87, 12.71], [9.77, 6.46, 0.99], [7.38, 15.03, 7.09], [8.78, 1.09, 13.14], [2.09, 3.48, 2.16], [3.88, 2.94, 5.15], [3.5, 14.17, 6.11], [1.7, 6.52, 2.32], [11.63, 7.4, 4.72], [1.96, 11.91, 14.26], [9.74, 3.95, 14.96], [4.89, 9.57, 3.29], [11.42, 0.18, 0.97], [11.62, 14.34, 6.95], [0.66, 10.78, 3.69], [12.71, 9.96, 11.31], [9.91, 13.79, 14.15], [4.48, 3.87, 0.76], [5.09, 3.76, 7.5], [0.96, 7.17, 12.65], [14.59, 8.63, 14.54], [3.22, 13.93, 12.74], [9.22, 1.72, 4.71], [0.55, 2.38, 11.42], [13.07, 3.81, 14.3], [4.73, 6.23, 12.41], [7.48, 9.53, 2.31], [13.47, 0.75, 13.53], [6.72, 3.52, 2.72]]}}, "density": {"method": "The volume that VASP's r²SCAN+rVV10 gave after the learned potential's quench.", "known_error": "It was about 4% under the measured density in 32 chalcogenide glasses and films.", "g_per_cm3": 5.25}, "thermal_conductivity": {"method": "Calculated by the harmonic theory of Allen and Feldman, in r²SCAN+rVV10 without spin, by our plane-wave PAW DFT code. That relaxed the cell's atoms again at its volume, to 0.003 eV/Å, and found its force constants by perturbation theory, at 300 eV and Γ. They were interpolated to 4×4×4 wavevectors. The long-ranged forces of the Born charges are left out in this cell, where the filled and empty levels at that k-point, which may be a defect's, lie within 0.5 eV, and the levels there are smeared by 0.05 eV. A mode's diffusivity sums its couplings to the others by the heat flux, and we gave that sum's delta function a Gaussian's standard deviation of 0.28 meV, which is four spacings of the lower half of the modes. The modes have Bose–Einstein statistics, and the structure is frozen at every temperature. Anharmonicity, the long free paths of sound waves, any electrons' heat and a film's interfaces are left out.", "known_error": "It usually reads low, and it failed its check on changes. For about 35 chalcogenide glasses and films at room temperature, it gave a median of about 0.75 of the measured value, and 0.6 to 1.15 for eight in ten. Most bulk selenides read about 0.7, as did Ge₂Sb₂Te₅, the best-measured film, while one laboratory's films and two Te-rich glasses mostly read high. It followed the changes among bulk Ge–Ga–Se glasses, but among like tellurides it did worse than assuming none. Other temperatures are unchecked, and many such glasses soften or crystallise below 600 K.", "at_300_k_w_per_m_k": 0.14, "along_x_y_and_z_at_300_k_w_per_m_k": [0.141, 0.149, 0.13], "by_temperature_w_per_m_k": {"100 K": 0.133, "150 K": 0.137, "200 K": 0.139, "250 K": 0.14, "300 K": 0.14, "400 K": 0.14, "500 K": 0.141, "600 K": 0.141}}, "run_times": ["r²SCAN+rVV10 relaxation, perturbation theory and Allen–Feldman sums in our DFT code (100 atoms): 4,246 s on 16 vCPUs (Intel Xeon)."]}